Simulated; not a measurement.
{"formula": "VBSe3", "space_group": "R-3", "property": "Bader charges", "method": {"name": "r²SCAN+rVV10, with Bader's analysis of the density", "program": "our DFT code", "known_error": "In our tests on over 100 crystals, our DFT code's and VASP's mean charges of an element differed by 0.01 e in the median, and by about 0.3 e at most, in perchlorates, where our DFT code's match a calculation with all the electrons."}, "notes": ["A Bader charge is not an oxidation state: in a salt it's usually smaller, and in an alloy it also counts how the atoms share the space.", "Our own script averages the atoms' charges, and gives any maximum of the density on a bond between two like atoms of a non-metal or metalloid to those atoms.", "Electrons between the atoms, as in an electride, count as an atom's unless the density has a maximum there.", "The remaining notes are on the crystal's structure and ground state.", "Without a U, r²SCAN+rVV10 can turn an insulating sulfide or selenide with moments into a metal, as r²SCAN did GaV₄S₈ in our tests, though most such metals had no gap in HSE06 either.", "r²SCAN+rVV10 can give a metal moments that are too large, or that the real one lacks, and can choose the wrong order."], "caution": "The crystal's structure or ground state is in some doubt; see the notes after the results.", "values": {"mean_charges_e": {"V": 1.42, "B": 0.7, "Se": -0.71}, "mean_basin_volumes_Å3": {"V": 10.2, "B": 6.3, "Se": 25.7}}, "structure": {"cell": {"a": 6.017, "c": 17.923}, "sites": [["V", "6c", 0, 0, 0.1669], ["B", "6c", 0, 0, 0.4522], ["Se", "18f", 0.0008, 0.323, 0.5834]], "relaxed_in": "r²SCAN+rVV10", "starting_structure": "a calculated one from the Alexandria database"}, "ground_state": {"method": "r²SCAN+rVV10", "program": "our DFT code", "energy_above_hull_meV_per_atom": 67, "magnetic_order": "ferromagnetic", "kind_of_order_is_decided_in_this_method": false}, "notes_on_the_results": {"notes": ["The remaining notes are on the crystal's structure and ground state.", "The magnetic order is undecided, since the lowest states are too close to rank with confidence."]}, "run_times": {"this_property": ["Our DFT code, r²SCAN+rVV10 single point with Bader charges (10 atoms, 8×8×8 k-mesh, spin-polarised): 33 s on 16 vCPUs (AMD EPYC)."]}}